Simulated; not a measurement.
{"formula": "BaBiO(AsO4)", "space_group": "P-1", "property": "band gap under pressure", "method": {"name": "r²SCAN, from cells of slightly less and more volume with the shape and atoms relaxed, at 0 K", "program": "dft", "known_error": "In our tests of r²SCAN on nine mostly stiff crystals without moments, the gap's dE/d ln V was on average 1.0 eV from the measured one and its dE/dP 7 meV per GPa, though a soft crystal's error per GPa can be many times that."}, "notes": ["The slopes leave out spin–orbit coupling, which can change them.", "The remaining notes are on the crystal's structure and ground state.", "With spin–orbit coupling a gap in r²SCAN is usually too narrow, so it needn't be nearer the real one than the gap without."], "structure": {"cell": {"a": 6.257, "b": 7.193, "c": 7.257, "alpha": 106.93, "beta": 103.16, "gamma": 108.85}, "sites": [["Ba", "2i", 0.1871, 0.3371, 0.1311], ["Bi", "2i", 0.3872, 0.9521, 0.7444], ["As", "2i", 0.1777, 0.3537, 0.6523], ["O", "2i", 0.0229, 0.6374, 0.2312], ["O", "2i", 0.0423, 0.178, 0.4032], ["O", "2i", 0.2746, 0.9672, 0.9954], ["O", "2i", 0.3414, 0.5939, 0.6507], ["O", "2i", 0.3867, 0.294, 0.7913]], "relaxed_in": "r²SCAN", "starting_structure": "a guess, made by putting other elements into another crystal's structure, and relaxing or resizing it with learned potentials"}, "values": {"gap_slope_with_pressure_meV_per_GPa": 47.4, "gap_slope_with_log_volume_eV": -1.61, "least_direct_gap_slope_with_log_volume_eV": -1.61, "hydrostatic_bulk_modulus_GPa": 34.0}, "ground_state": {"method": "r²SCAN", "program": "dft", "energy_above_hull_meV_per_atom": 2, "band_gap_eV": 4.0, "band_gap_with_spin_orbit_eV": 3.68, "magnetic_order": "none"}, "notes_on_the_results": {"notes": ["With 2% less and more volume (steps of 0.02 in ln V), and the shape and atoms relaxed, the pressure changes by +0.71 and −0.66 GPa, which is a bulk modulus of 34.0 GPa. Each 1% of volume changes a by 0.43%, b by 0.20% and c by 0.38%, and the angles too.", "The r²SCAN gap changes by +32 meV when squeezed and by −33 meV when stretched, so dE/d ln V is −1.61 eV and dE/dP is 47.4 meV per GPa.", "The gap stays direct, so the least direct gap has nearly the same slope.", "The remaining notes are on the crystal's structure and ground state.", "Without spin–orbit coupling, a wide gap in r²SCAN of an oxide of Bi is typically within about 10% of the measured edge of absorption."]}, "run_times": {"this_property": ["r²SCAN relaxation in a fixed cell, 11 runs (16 atoms, 150 k-points): from 22 s (4 steps) to 62 s (6 steps) on 16 vCPUs, summing to 6.2 min.", "r²SCAN single point with band energies, 3 runs (16 atoms, 36 k-points, bands at 68 k-points): 8 to 10 s each on 16 vCPUs (AMD EPYC), summing to 27 s.", "Together these used 1.8 vCPU-hours."]}}